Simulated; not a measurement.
{"formula": "InTiSe2", "space_group": "P-6m2", "property": "plasma frequency and Fermi velocity", "method": {"name": "r²SCAN", "program": "The DFT code and BoltzTraP2 26.3.1", "known_error": "In our tests on 28 metals, its plasma frequencies missed the measured ones by 13% in the median and were mostly too high, most of all in the magnets Fe and FeSn, at 1.7 and 2.6 times the measured."}, "notes": ["BoltzTraP2 interpolated the bands from 420 irreducible k-points. The sums over the Fermi surface are at 300 K, without spin–orbit coupling. The plasma frequency is Drude's, unscreened. All electrons are taken to have one mean free path λ, which isn't calculated. Correlations that make electrons heavier are left out.", "These are the figures of the magnetic order that is given, and can change much with that order.", "The remaining notes are on the crystal's structure and ground state.", "Without a U, r²SCAN can turn an insulating sulfide or selenide with moments into a metal, as r²SCAN did GaV₄S₈ in our tests, though most such metals had no gap in HSE06 either.", "r²SCAN can give a metal moments that are too large, or that the real one lacks, and can choose the wrong order."], "caution": "The crystal's structure or ground state is in some doubt; see the notes after the results.", "structure": {"cell": {"a": 3.487, "c": 9.106}, "sites": [["In", "1a", 0, 0, 0], ["Ti", "1d", "1/3", "2/3", 0.5], ["Se", "2g", 0, 0, 0.3262]], "relaxed_in": "r²SCAN", "starting_structure": "a calculated one from the Open Quantum Materials Database"}, "values": {"plasma_frequency_eV": 3.45, "rms_fermi_velocity_1e5_m_per_s": 4.54, "resistivity_times_mean_free_path_1e-16_ohm_m2": 23.2, "lowest_plasma_frequency_eV": 2.12, "highest_plasma_frequency_eV": 3.96, "resistivity_times_mean_free_path_along_best_axis_1e-16_ohm_m2": 18.4, "resistivity_times_mean_free_path_along_worst_axis_1e-16_ohm_m2": 48.8, "spin_polarisation_of_current_percent": -24}, "ground_state": {"method": "r²SCAN", "program": "dft", "energy_above_hull_meV_per_atom": 88, "magnetic_order": "ferromagnetic", "kind_of_order_is_decided_in_this_method": false}, "notes_on_the_results": {"notes": ["The plasma frequency is 3.96 eV in the ab plane and 2.12 along c, with a root mean square of 3.45.", "The resistivity times λ is 18.4 × 10⁻¹⁶ Ω m² in the ab plane and 48.8 along c, with a harmonic mean of 23.2.", "The mean plasma frequency is 2.13 eV for the majority spin and 2.72 eV for the minority spin, which add in squares. In these sums the two spins have 0.44 and 0.09 states per eV and atom, with root-mean-square velocities of 3.07 and 8.66 × 10⁵ m/s. With one relaxation time, the current's spin polarisation is 24%, in favour of the minority spin.", "The remaining notes are on the crystal's structure and ground state.", "The magnetic order is undecided, since the lowest states are too close to rank with confidence."]}, "run_times": {"this_property": ["r²SCAN single point with band energies, 5 runs (4 atoms, 3,200 k-points, spin-polarised): from 14 s (bands at 320 k-points) to 49 s (bands at 420 k-points) on 16 vCPUs, summing to 2.0 min.", "BoltzTraP2, band interpolation and Boltzmann transport, 3 runs (4 atoms, 6 bands): from 8 s (63 irreducible k-points) to 9 s (420 irreducible k-points) on 4 vCPUs (AMD EPYC), summing to 26 s.", "Together these used 34 vCPU-minutes."]}}